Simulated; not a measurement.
{"formula": "Y3Ni2IrIn3", "space_group": "P-62m", "property": "optical response and colour of a metal", "method": {"name": "r²SCAN", "program": "dft", "known_error": "In our tests on 21 metals, its reflectance near 633 nm missed the measured one by 4 percentage points in the median, but by 19 to 28 in copper, TiN and AuAl₂, and in an earlier test by 38 in VN."}, "notes": ["The spectrum is that of independent particles, without local fields or spin–orbit coupling. The free electrons' damping isn't calculated, but taken as 0.1 eV. The transitions between bands are smeared by 0.1 eV, and their lifetimes, which would smooth peaks and dips, are left out.", "A reflectance is a flat surface's at normal incidence, and the colour is that of its mirror reflection in daylight. They and ε are means over polarisations. The film is free-standing and has that mean ε, and the sunlight is AM1.5G. The sphere is far smaller than the wavelength, and a value for a range is a mean over photon energy. The dip is the lowest clear local minimum from 390 to 750 nm, and its place is only rough.", "The lowest plasmon is taken as the first energy at which ε₁ rises through zero with an ε₂ under 2, or under 5 if that zero is sharp. The strongest peak of energy loss can lie far higher. Over 8 eV ε₁ often grazes zero, so the plasmon can be many eV wide, and another zero could have counted. Its energy hasn't been tested against measurement."], "values": {"unscreened_plasma_energy_of_free_electrons_eV": 3.68, "least_unscreened_plasma_energy_over_polarisations_eV": 3.42, "polarisation_of_plasmon_and_onset": "along c", "lowest_plasmon_eV": 13.12, "interband_onset_eV": null, "reflectance_percent": {"450 nm": 51, "550 nm": 50, "633 nm": 49, "650 nm": 49}, "permittivity_at_633_nm": {"ε1": 0.62, "ε2": 15}, "dip_in_reflectance": {"wavelength_nm": 580, "reflectance_percent": 48}, "interband_ε2": {"0.5 eV": 71, "0.75 eV": 47, "1 eV": 29, "1.25 eV": 21, "1.5 eV": 17, "2 eV": 15, "3 eV": 11, "5 eV": 7.1}, "colour_CIELAB": {"L*": 76, "a*": 0, "b*": -2, "C*": 2}, "sunlight_absorbed_by_an_opaque_piece_percent": 43, "daylight_through_a_10_nm_film_percent": 27, "width_of_hyperbolic_range_eV": 0.0, "absorption_of_a_small_sphere_in_water_um2_per_um3": {"400 to 700 nm": 17, "700 to 1350 nm": 7.0}, "mean_interband_ε2_from_800_to_2500_nm": 34}, "structure": {"cell": {"a": 7.382, "c": 3.946}, "sites": [["Y", "3f", 0.4043, 0, 0], ["Ni", "2d", "1/3", "2/3", 0.5], ["Ir", "1a", 0, 0, 0], ["In", "3g", 0.7376, 0, 0.5]], "relaxed_in": "r²SCAN", "starting_structure": "a calculated one from the Open Quantum Materials Database"}, "ground_state": {"method": "r²SCAN", "program": "dft", "energy_above_hull_meV_per_atom": 57, "magnetic_order": "none"}, "notes_on_the_results": {"notes": ["The free electrons' plasma energy is 3.68 eV (3.4 across c and 4.2 along c). The plasmon is given for light polarised along c, where the crystal conducts best. That polarisation's ε₁ first rises through zero at 1.78 eV, but with an ε₂ of 14 that is too damped to count as a plasmon. The lowest zero that is sharp, or has little loss, is the plasmon at 13.12 eV.", "Up to 8 eV, the mean ε₂ of the transitions between bands has a local peak of 12 at 3.7 eV. For light polarised along c, the ε₂ of the transitions between bands is already over 1 at 0.3 eV, the lowest energy that is looked at, so no onset is given. A clear window, in which it stays under 1 just above the plasmon, is looked for only where the plasmon lies under 5 eV.", "At 633 nm, by axis, ε is −0.64 + 16i across c and 3.1 + 14i along c. Depending on the polarisation, it reflects 51% across c and 44% along c, a contrast of 7 points.", "Between 0.5 and 5 eV, a small sphere of it in water absorbs with its most prominent peak at 3.17 eV, where its cross-section for each volume is 37 μm² per μm³ and ε is −3.3 + 8.8i for the polarisation that absorbs most. By 5 eV that cross-section has risen further, to 71. The sphere's plasmon needs ε₁ near −3.5 and a small ε₂.", "From 1.79 eV to 2.35 eV, ε₁ is negative for one polarisation and positive for another, and that is the widest of several such stretches. But to count as hyperbolic it has to be larger in size than ε₂ in both, and no such range is 0.05 eV wide. Within that stretch it comes nearest at 1.83 eV, where ε is −0.74 + 16i across c and 0.76 + 14i along c."]}, "run_times": {"this_property": ["r²SCAN single point with independent-particle optics (9 atoms, 396 k-points, 149 bands, k·p interpolation between the k-points): 1.8 min on 4 vCPUs (AMD EPYC)."]}}